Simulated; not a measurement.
{"formula": "FeGa3", "space_group": "P4_2/mnm", "property": "the gap in a hybrid made for molecules, with unscreened exchange at long range", "method": {"name": "a long-range corrected hybrid, starting from the crystal as relaxed in r²SCAN", "program": "dft", "settings": {"hybrid": "LC-wPBE"}, "run_in": "LC-ωPBE", "as_run": ["The DFT code calculated the crystal as relaxed in r²SCAN, with no atom moved, in LC-ωPBE, which has no exact exchange at short range and 100% at long range, on PBE."], "in_general": "CAM-B3LYP (Yanai et al., 2004) and LC-ωPBE (Vydrov and Scuseria, 2006) lack a crystal's screening. Spin–orbit coupling and zero-point motion are left out. Allowing for those, in our tests CAM-B3LYP's gaps were 1 to 3 eV too wide in semiconductors and main-group oxides, and LC-ωPBE's 4 to 5, reaching 5 and 7 with partly filled d shells. CAM-B3LYP was within about 1 eV in alkali halides and alkaline-earth fluorides. The DFT code gives the levels and the moments. Our own scripts find the band edges, taking levels between the k-mesh's points from a like hybrid of shorter range."}, "notes": ["The DFT code calculated the crystal as relaxed in r²SCAN, with no atom moved, in LC-ωPBE, which has no exact exchange at short range and 100% at long range, on PBE."], "values": {"band_gap_by_LC-ωPBE_in_eV": 4.87}, "structure": {"cell": {"a": 6.185, "c": 6.495}, "sites": [["Fe", "4f", 0.157, 0.157, 0], ["Ga", "4c", 0, 0.5, 0], ["Ga", "8j", 0.3447, 0.3447, 0.2637]], "relaxed_in": "r²SCAN", "starting_structure": "a measured one from the Crystallography Open Database"}, "notes_on_the_results": {"notes": ["Band gap (LC-ωPBE): 4.87 eV, indirect, from A to a point near k = (0, 0, 0.39). The least direct gap is 5.55 eV, at a point near k = (0.5, 0.17, 0.5). r²SCAN's own gap is 0.61 eV, and its least direct gap is 0.89 eV. Here k is in the reciprocal axes of the conventional cell."]}, "run_times": {"this_calculation": ["LC-ωPBE single point (16 atoms, 54 k-points): 45 s on 16 vCPUs (AMD EPYC).", "The DFT code, double-range-separated hybrid single point with band energies (16 atoms, 54 k-points, bands at 6 k-points): 2.2 min on 16 vCPUs (AMD EPYC).", "Together these used 47 vCPU-minutes."]}}